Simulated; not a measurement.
{"formula": "C15H15NO8", "space_group": "P-1", "property": "point defect", "of": {"defect": "C vacancy", "site": ["C", "2i", 0.3314, 0.3818, 0.0843]}, "method": {"name": "r²SCAN+rVV10 supercell at one k-point, searched from several starting structures in PBEsol, corrected for its size, and set against HSE06's band edges", "program": "VASP 6.6.1, with our DFT code for the band edges and the permittivity, and pydefect 0.10.1 for the correction"}, "notes": ["The remaining notes are on the crystal's structure and ground state.", "In a crystal of molecules, the gap in r²SCAN+rVV10 was typically 35 to 45% narrower than by G₀W₀ in our tests."], "caution": "Some of these results are doubtful; see the notes after them.", "structure": {"cell": {"a": 7.743, "b": 7.926, "c": 13.184, "alpha": 75.27, "beta": 75.21, "gamma": 70.94}, "sites": [["C", "2i", 0.0392, 0.0692, 0.2931], ["C", "2i", 0.0874, 0.9782, 0.1975], ["C", "2i", 0.1071, 0.752, 0.888], ["C", "2i", 0.1365, 0.6329, 0.9923], ["C", "2i", 0.144, 0.5341, 0.656], ["C", "2i", 0.1679, 0.8227, 0.6895], ["C", "2i", 0.171, 0.4119, 0.5912], ["C", "2i", 0.2009, 0.6928, 0.6156], ["C", "2i", 0.2184, 0.7198, 0.7949], ["C", "2i", 0.2546, 0.4504, 0.4848], ["C", "2i", 0.2828, 0.7288, 0.5079], ["C", "2i", 0.2948, 0.8836, 0.1625], ["C", "2i", 0.31, 0.6078, 0.4416], ["C", "2i", 0.3314, 0.3818, 0.0843], ["C", "2i", 0.3964, 0.1269, 0.8454], ["H", "2i", 0.0203, 0.7892, 0.1594], ["H", "2i", 0.0704, 0.9664, 0.3637], ["H", "2i", 0.0786, 0.5055, 0.7394], ["H", "2i", 0.1262, 0.1598, 0.2794], ["H", "2i", 0.1284, 0.2889, 0.6227], ["H", "2i", 0.2239, 0.3116, 0.1141], ["H", "2i", 0.253, 0.9169, 0.6521], ["H", "2i", 0.3259, 0.8522, 0.4758], ["H", "2i", 0.3444, 0.6086, 0.7965], ["H", "2i", 0.3328, 0.4572, 0.1422], ["H", "2i", 0.3252, 0.0688, 0.8082], ["H", "2i", 0.3762, 0.6321, 0.3585], ["H", "2i", 0.356, 0.2746, 0.8244], ["H", "2i", 0.3665, 0.0867, 0.9321], ["H", "2i", 0.4665, 0.2875, 0.0635], ["O", "2i", 0.0198, 0.649, 0.0742], ["O", "2i", 0.0164, 0.1422, 0.7825], ["O", "2i", 0.0535, 0.111, 0.101], ["O", "2i", 0.2399, 0.1785, 0.4592], ["O", "2i", 0.2967, 0.5052, 0.9857], ["O", "2i", 0.3447, 0.7684, 0.108], ["O", "2i", 0.3636, 0.3502, 0.3243], ["O", "2i", 0.4069, 0.9457, 0.1948], ["N", "2i", 0.288, 0.3178, 0.4182]], "relaxed_in": "r²SCAN+rVV10", "starting_structure": "a measured one from the Crystallography Open Database"}, "values": {"host_band_gap_eV": 3.27, "stable_charges": [0], "transition_levels": [], "formation_energy_with_fermi_level_at_valence_band_top_eV": {"0": 0.23}, "formation_energy_with_fermi_level_in_mid_gap_eV": 0.23, "growth_for_these_energies": {"chemical_potentials_from_elements_at_0_K_eV": {"C": 0.0}, "in_equilibrium_with": ["the phases into which the crystal would decompose, in its place", "elemental C", "solid H₂O from the Materials Project", "solid NH₄HCO₃ from the Materials Project", "solid CO₂ from the Materials Project"]}}, "ground_state": {"method": "r²SCAN+rVV10", "program": "our DFT code", "energy_above_hull_meV_per_atom": 325, "magnetic_order": "none"}, "notes_on_the_results": {"notes": ["Charges from +2 to −2 were calculated, in a supercell of 156 atoms whose images lie 9.1 Å apart. There, at one mean-value k-point, away from Γ, VASP relaxed 15 defect structures with PBEsol, and then, with r²SCAN+rVV10, the best at each charge that the defect held. A relaxation stops, often at its first step in the second functional, once it is predicted to gain under 4 meV more in the first or 8 meV in the second, and that gain is counted. One that runs out of steps may have up to 50 meV left. The size correction (after Kumagai and Oba) uses a static permittivity of 2.9 to 3.7 by axis. Of the 15 sites that C has, only three were calculated.", "Aligned by the mean electrostatic potential, HSE06's valence-band top lies 0.51 eV below r²SCAN+rVV10's, and its conduction-band bottom 0.45 eV above r²SCAN+rVV10's, whose gap is 2.30 eV with the supercell's settings. Unless it is said below, a deep level stays put while those edges move, so its depth changes by that edge's shift.", "The defect is neutral at every Fermi level, with no level in the gap.", "At a charge of 0, one H atom nearby moves 1.5 Å, into the empty site, and then has 1 H at 0.75 Å, while 2 other H atoms move 1.2 to 1.3 Å, and 4 atoms have between them formed 1 H–H bond of 0.75 Å and 1 H–O bond of 0.98 Å.", "By these energies the crystal can't form from H₂, N₂ and O₂ at 1000 K and 1 bar (−0.71 eV for H, −1.03 eV for N and −1.10 eV for O), so, of the growths that its competing phases allow, the one that needs the least of those gases is taken, whether or not it is the best. These energies put the crystal 325 meV per atom above its competing phases of other formulas, so it is taken as level with them, which narrows the chemical potentials' range or fixes them.", "It didn't settle on every site, so a lower one may have been missed.", "No growth is in equilibrium with so unstable a crystal. Its own atoms' chemical potentials are on average 0.32 eV higher than those that are used, and one element's may be many times that, which would shift the formation energies, but not the levels.", "Only the nearest neighbours are listed, so longer bonds may be left out. HSE06 often makes so wide a gap too narrow, by a few tenths of an eV or, in the widest, by over 2 eV, so levels may lie further from one edge or both than is given, and one just inside the true gap may be missed. The edges' error also passes into the formation energies of charged states, and of those with a shallow or localised carrier."], "on_the_method": {"known_error": "This sort of defect wasn't checked systematically, but donors' levels deeper than 0.1 eV were 0.4 eV from measured ones on average, and anion vacancies' 0.6 eV; formation energies were 0.5 eV off for Schottky and Frenkel pairs, nearly all in halides, and a like calculation of neutral oxygen vacancies was 0.8 eV off."}}, "run_times": {"this_property": ["Our DFT code, r²SCAN single point, 2 runs (78 atoms): 13 s (18 k-points) and 26 s (75 k-points) on 16 vCPUs.", "Our DFT code, r²SCAN single point with band energies, 3 runs (78 atoms): from 31 s (18 k-points, bands at 60 k-points) to 48 s (18 k-points, bands at 96 k-points) on 16 vCPUs (Intel Xeon), summing to 2.0 min.", "Our DFT code, HSE06 single point with band energies (78 atoms, 12 k-points, bands at 3 k-points): 6.3 min on 32 vCPUs (Intel Xeon).", "Our DFT code, r²SCAN DFPT Γ-point phonons, permittivity and Born charges with their ground state (78 atoms, 24 k-points, further k-points of its own for the field's response): 11 min on 16 vCPUs (Intel Xeon).", "pydefect, finite-size charge corrections, 13 runs: 2 to 3 s each on 4 vCPUs, summing to 28 s.", "Its runs, timed or not, include those on the perfect crystal, and any on an element, but not those behind its hull of competing phases."]}}